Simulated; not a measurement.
{"series": "Core levels of the products of the adsorption of fluorinating gases on hydroxylated hexagonal La₂O₃(0001), with 10.0 OH per nm²", "what_changes": "the gas", "about": "These values are gathered from the members' own records, and the series may have further members that aren't given here. A pair of members is compared in the methods that have both. The methods disagree on it if two put it in opposite orders, each by more than any stated margin, and it's otherwise too close to tell if one is within that margin. Signs are counted likewise. A percentage is null where the mean size is within the margin. Agreement between methods doesn't show that they're right.", "quantities": [{"quantity": "F 1s binding energy from the clean face's vacuum level, in eV", "methods_and_checks": ["Plane-wave PAW DFT in VASP 6.6.1, as the difference of total energies with and without a core hole, corrected on a surface for the hole's periodic images. Each functional takes the same structure, which r²SCAN+rVV10 in our DFT code relaxed, mostly from a learned potential's proposal. Each element's binding energies are tied to one measured line, so the functionals' agreement on their size shows little, and it's their changes between members that test them. The runs have a frozen core, and on our test molecules r²SCAN's 2p shifts of Al, Si, P and S were on average 6 to 7% larger than all-electron PySCF's, by up to 0.6 eV, and some metals' were off by as large a share or more. A small shift whose initial- and final-state parts nearly cancel can be off by a larger one. A member with unlike atoms of an element gives the sort that its note names. Unless the quantity names an element, that atom can be of another element from one member to the next, as the one that binds comes first. Outside metals each face has its own zero, its vacuum level, so a change of binding energy between faces includes that of their potentials, and spectra wouldn't show it as it stands. Members can differ in their site and coverage, and their own records have the known errors."], "members": [{"member": "HF", "note": "1s of F, bonded to La of the surface; its own record has a doubt; its sort is unchecked against measurements. Its energy was slow to settle, as La₂O₃'s is without a hole too.", "r²SCAN": 687.21, "HSE06": 687.11, "PBEsol": 687.32}, {"member": "F2", "note": "1s of F, bonded to 3 La of the surface; its own record has a doubt; its sort is unchecked against measurements. Its energy was slow to settle, as La₂O₃'s is without a hole too.", "r²SCAN": 687.49, "HSE06": 687.39, "PBEsol": 687.49}, {"member": "ClF3", "note": "1s of F, bonded to 3 La of the surface; its own record has a doubt; its sort is unchecked against measurements. Its energy was slow to settle, as La₂O₃'s is without a hole too.", "r²SCAN": 687.49, "HSE06": 687.4, "PBEsol": 687.49}, {"member": "XeF2", "note": "1s of F, bonded to 3 La of the surface; its own record has a doubt; its sort is unchecked against measurements. Its energy was slow to settle, as La₂O₃'s is without a hole too.", "r²SCAN": 687.44, "HSE06": 687.34, "PBEsol": 687.45}], "agreement": {"margin": 0.1, "all methods": {"on_each_member's_sign": {"agree": 4, "disagree": 0}, "on_each_pair's_order": {"agree": 3, "disagree": 0, "too_close_to_tell": 3}}, "HSE06 against r²SCAN": {"on_each_member's_sign": {"agree": 4, "disagree": 0}, "on_each_pair's_order": {"agree": 3, "disagree": 0, "too_close_to_tell": 3}, "mean_difference": -0.0975, "mean_absolute_difference_as_percent_of_the_mean_size": 0.0, "mean_absolute_difference_in_changes_between_members_as_percent_of_their_mean_size": 3.4}, "PBEsol against r²SCAN": {"on_each_member's_sign": {"agree": 4, "disagree": 0}, "on_each_pair's_order": {"agree": 3, "disagree": 0, "too_close_to_tell": 3}, "mean_difference": 0.03, "mean_absolute_difference_as_percent_of_the_mean_size": 0.0, "mean_absolute_difference_in_changes_between_members_as_percent_of_their_mean_size": 38.2}}}, {"quantity": "shift of the named atom's line from the free molecule's, in eV", "methods_and_checks": ["Plane-wave PAW DFT in VASP 6.6.1, as the difference of total energies with and without a core hole, corrected on a surface for the hole's periodic images. Each functional takes the same structure, which r²SCAN+rVV10 in our DFT code relaxed, mostly from a learned potential's proposal. Each element's binding energies are tied to one measured line, so the functionals' agreement on their size shows little, and it's their changes between members that test them. The runs have a frozen core, and on our test molecules r²SCAN's 2p shifts of Al, Si, P and S were on average 6 to 7% larger than all-electron PySCF's, by up to 0.6 eV, and some metals' were off by as large a share or more. A small shift whose initial- and final-state parts nearly cancel can be off by a larger one. A member with unlike atoms of an element gives the sort that its note names. Unless the quantity names an element, that atom can be of another element from one member to the next, as the one that binds comes first. Outside metals each face has its own zero, its vacuum level, so a change of binding energy between faces includes that of their potentials, and spectra wouldn't show it as it stands. Members can differ in their site and coverage, and their own records have the known errors."], "members": [{"member": "HF", "note": "1s of F, bonded to La of the surface; counted from free HF's F bonded to H; its own record has a doubt; its sort is unchecked against measurements. Its energy was slow to settle, as La₂O₃'s is without a hole too.", "r²SCAN": -7.1, "HSE06": -7.2, "PBEsol": -6.99}, {"member": "F2", "note": "1s of F, bonded to 3 La of the surface; counted from free F2's F bonded to F; its own record has a doubt; its sort is unchecked against measurements. Its energy was slow to settle, as La₂O₃'s is without a hole too.", "r²SCAN": -9.26, "HSE06": -9.35, "PBEsol": -9.35}, {"member": "ClF3", "note": "1s of F, bonded to 3 La of the surface; counted from free ClF3's F bonded to Cl (the mean of 3 such atoms, at 693.16 eV in r²SCAN, which lie from 692.35 to 694.77); its own record has a doubt; its sort is unchecked against measurements. Its energy was slow to settle, as La₂O₃'s is without a hole too.", "r²SCAN": -5.67, "HSE06": -5.71, "PBEsol": -5.68}, {"member": "XeF2", "note": "1s of F, bonded to 3 La of the surface; counted from free XeF2's F bonded to Xe; its own record has a doubt; its sort is unchecked against measurements. Its energy was slow to settle, as La₂O₃'s is without a hole too.", "r²SCAN": -3.9, "HSE06": -3.88, "PBEsol": -4.01}], "agreement": {"margin": 0.1, "all methods": {"on_each_member's_sign": {"agree": 4, "disagree": 0}, "on_each_pair's_order": {"agree": 6, "disagree": 0}}, "HSE06 against r²SCAN": {"on_each_member's_sign": {"agree": 4, "disagree": 0}, "on_each_pair's_order": {"agree": 6, "disagree": 0}, "mean_difference": -0.0525, "mean_absolute_difference_as_percent_of_the_mean_size": 1.0, "mean_absolute_difference_in_changes_between_members_as_percent_of_their_mean_size": 2.3}, "PBEsol against r²SCAN": {"on_each_member's_sign": {"agree": 4, "disagree": 0}, "on_each_pair's_order": {"agree": 6, "disagree": 0}, "mean_difference": -0.025, "mean_absolute_difference_as_percent_of_the_mean_size": 1.2, "mean_absolute_difference_in_changes_between_members_as_percent_of_their_mean_size": 4.2}}}, {"quantity": "shift from the substrate's own line, of a surface atom that the species has changed, in eV", "methods_and_checks": ["Plane-wave PAW DFT in VASP 6.6.1, as the difference of total energies with and without a core hole, corrected on a surface for the hole's periodic images. Each functional takes the same structure, which r²SCAN+rVV10 in our DFT code relaxed, mostly from a learned potential's proposal. Each element's binding energies are tied to one measured line, so the functionals' agreement on their size shows little, and it's their changes between members that test them. The runs have a frozen core, and on our test molecules r²SCAN's 2p shifts of Al, Si, P and S were on average 6 to 7% larger than all-electron PySCF's, by up to 0.6 eV, and some metals' were off by as large a share or more. A small shift whose initial- and final-state parts nearly cancel can be off by a larger one. A member with unlike atoms of an element gives the sort that its note names. Unless the quantity names an element, that atom can be of another element from one member to the next, as the one that binds comes first. Outside metals each face has its own zero, its vacuum level, so a change of binding energy between faces includes that of their potentials, and spectra wouldn't show it as it stands. Members can differ in their site and coverage, and their own records have the known errors."], "members": [{"member": "HF", "note": "1s of surface O bonded to 2 H and 2 La; its own record has a doubt; its sort is unchecked against measurements. Its energy was slow to settle, as La₂O₃'s is without a hole too.", "r²SCAN": 4.19, "HSE06": 4.25, "PBEsol": 3.84}, {"member": "F2", "note": "1s of surface O bonded to 5 La; its own record has a doubt; its sort is unchecked against measurements. Its energy was slow to settle, as La₂O₃'s is without a hole too.", "r²SCAN": -0.22, "HSE06": -0.25, "PBEsol": -0.25}, {"member": "ClF3", "note": "1s of surface O bonded to 4 La; its own record has a doubt; its sort is unchecked against measurements. Its energy was slow to settle, as La₂O₃'s is without a hole too.", "r²SCAN": -0.28, "HSE06": -0.31, "PBEsol": -0.3}, {"member": "XeF2", "note": "1s of surface O bonded to 5 La; its own record has a doubt; its sort is unchecked against measurements. Its energy was slow to settle, as La₂O₃'s is without a hole too.", "r²SCAN": -0.25, "HSE06": -0.27, "PBEsol": -0.27}], "agreement": {"margin": 0.1, "all methods": {"on_each_member's_sign": {"agree": 4, "disagree": 0}, "on_each_pair's_order": {"agree": 3, "disagree": 0, "too_close_to_tell": 3}}, "HSE06 against r²SCAN": {"on_each_member's_sign": {"agree": 4, "disagree": 0}, "on_each_pair's_order": {"agree": 3, "disagree": 0, "too_close_to_tell": 3}, "mean_difference": -0.005, "mean_absolute_difference_as_percent_of_the_mean_size": 2.8, "mean_absolute_difference_in_changes_between_members_as_percent_of_their_mean_size": 2.1}, "PBEsol against r²SCAN": {"on_each_member's_sign": {"agree": 4, "disagree": 0}, "on_each_pair's_order": {"agree": 3, "disagree": 0, "too_close_to_tell": 3}, "mean_difference": -0.105, "mean_absolute_difference_as_percent_of_the_mean_size": 8.5, "mean_absolute_difference_in_changes_between_members_as_percent_of_their_mean_size": 7.4}}}]}